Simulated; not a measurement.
{"formula": "Ba3Ce2NpN6", "space_group": "C2/m", "property": "relaxed structure and formation energy", "method": {"name": "r²SCAN", "program": "dft", "known_error": "On compounds of Pa to Cm in our tests, with or without rVV10, it missed over 50 measured formation enthalpies by 0.07 to 0.08 eV per atom and 147 volumes by 2.2% on average."}, "notes": ["A learned potential took the relaxation's first steps, and DFT finished it. No distortion of lower symmetry was looked for, except any that an order of spins or orbitals brings, so the crystal may be unstable against one.", "The values with spin–orbit coupling rest on a further run, with no atom moved and the spins started along c. All the others leave it out. With Pa to Cm we haven't tested the coupling's effect on the formation energy against measurement, and it can differ much between functionals and between programs.", "The hull is built from a list of measured and predicted phases of these elements, in the same method. Most of those were relaxed by a learned potential and then loosely by DFT, which in a few left the potential's cell as it was.", "In our tests the cohesive energies of Th to Cm missed by up to 1 eV per atom.", "The states at the Fermi level are averaged over about 0.1 eV.", "A label such as Ba1 counts that element's sites, in the structure's order.", "The formation energy is relative to bcc Ba, fcc Ce, α-Np and N₂ molecules.", "Our list of phases has no other structure of this formula, so none was compared.", "r²SCAN leaves the 4f electron of trivalent Ce at the Fermi level, which can make an insulator a metal. A partly filled 4f shell has several states in r²SCAN, and a calculation can end in one that is up to 0.1 eV per atom above the lowest.", "A partly filled 5f shell has several states in r²SCAN, and a calculation can end in one that is up to 0.1 eV per atom above the lowest, with another gap and another ranking of the magnetic orders. In our tests, r²SCAN's volumes for metals with moments on uranium, plutonium or americium ran from 6% too small to 15% too large.", "The moments on neptunium are the spins alone, without the orbital moment, which opposes the spin and is usually as large or larger. The real moments on neptunium, and their order, may be quite different, and in many such metals they vanish.", "Neptunium has no stable isotope, so this crystal is radioactive.", "DFT can miss strong correlation in the 5f bands of neptunium, so the real states at the Fermi level may be quite different.", "r²SCAN can give a metal moments that are too large, or that the real one lacks, and can choose the wrong order.", "The moment on Ce is the spin alone, without the orbital moment, which opposes the spin and is usually larger."], "caution": "Some of these results are doubtful; see the notes after them.", "values": {"formation_energy_eV_per_atom": -1.26, "energy_above_hull_meV_per_atom": 17, "cohesive_energy_eV_per_atom": 5.19, "band_gap_eV": 0.0, "states_at_fermi_level_per_eV_per_atom": 0.6, "unenhanced_sommerfeld_coefficient_mJ_per_K2_per_mol_of_atoms": 1.42, "density_g_per_cm3": 7.72, "volume_Å3_per_atom": 18.16, "magnetic_order": "ferromagnetic", "kind_of_order_is_decided_in_this_method": false, "net_moment_μB_per_formula_unit": 2.3, "formation_energy_with_spin_orbit_eV_per_atom": -1.282, "band_gap_with_spin_orbit_eV": 0.0, "states_at_fermi_level_with_spin_orbit_per_eV_per_atom": 0.65, "dimensions_of_bonding": 3, "is_polar": false, "nearest_neighbours_Å": {"Np–N": 2.21, "Ce–N": 2.48, "Ba–N": 2.86}, "neighbours": {"Ba1": "6 N (4 at 2.86 and 2 at 3.03 Å) [BaN₆ octahedron, angles 70 to 110°]", "Ba2": "6 N (2 at 2.86, 2 at 2.87 and 2 at 3.05 Å) [BaN₆ octahedron, angles 71 to 105°]", "Ce": "6 N (4 at 2.48 and 2 at 2.49 Å), 3 Ce (1 at 3.61 and 2 at 3.64 Å) and 3 Np at 3.63 Å [CeN₆ octahedron, angles 73 to 101°]", "Np": "6 N (4 at 2.21 and 2 at 2.25 Å) and 6 Ce at 3.63 Å [NpN₆ octahedron, angles 84 to 96°]", "N1": "1 Np at 2.25 Å, 2 Ce at 2.49 Å and 3 Ba (2 at 2.86 and 1 at 3.03 Å)", "N2": "1 Np at 2.21 Å, 2 Ce at 2.48 Å and 3 Ba (1 at 2.86, 1 at 2.87 and 1 at 3.05 Å)"}, "shortest_distances_of_other_pairs_Å": {"Ba–Ba": 3.59, "Ba–Ce": 3.79, "Ba–Np": 3.81}, "lowest_mixture_of_other_formulas": [{"formula": "Ba2NpN3", "space_group": "Cmcm", "share_of_atoms": 0.5, "formation_energy_eV_per_atom": -1.136, "structure_is_by_analogy": true}, {"formula": "BaCeN2", "space_group": "P6_3/mmc", "share_of_atoms": 0.333, "formation_energy_eV_per_atom": -1.277, "structure_is_from": "the Materials Project"}, {"formula": "CeN", "space_group": "Fm-3m", "share_of_atoms": 0.167, "formation_energy_eV_per_atom": -1.7, "structure_is_from": "the Materials Project"}], "energy_above_that_mixture_meV_per_atom": 17}, "structure": {"cell": {"a": 6.301, "b": 10.879, "c": 6.695, "beta": 108.24}, "sites": [["Ba", "2a", 0, 0, 0], ["Ba", "4g", 0, 0.3302, 0], ["Ce", "4h", 0, 0.1661, 0.5], ["Np", "2d", 0, 0.5, 0.5], ["N", "4i", 0.2575, 0, 0.6855], ["N", "8j", 0.2107, 0.3494, 0.6785]], "relaxed_in": "r²SCAN", "before_relaxation": {"source": "a calculated one from the Alexandria database", "space_group": "C2/m", "cell": {"a": 6.305, "b": 10.902, "c": 6.727, "beta": 108.14}, "sites": [["Ba", "2a", 0, 0, 0], ["Ba", "4g", 0, 0.3307, 0], ["Ce", "4h", 0, 0.1662, 0.5], ["Np", "2d", 0, 0.5, 0.5], ["N", "4i", 0.2527, 0, 0.6776], ["N", "8j", 0.2103, 0.3478, 0.6725]]}}, "notes_on_the_results": {"notes": ["Through its 6 N, each Ba shares edges with 6 Ba, 4 Ce and 2 Np, and corners with 4 Ce and 2 Np. Through its 6 N, Ce shares edges with 6 Ba, 3 Ce and 3 Np, and corners with 6 Ba. Through its 6 N, Np shares edges with 6 Ba and 6 Ce, and corners with 6 Ba.", "The magnetic order is undecided, since the lowest states are too close to rank with confidence."]}, "run_times": {"relaxation_and_ground_state": ["The learned potential PET-OMat, first guess at the structure, which DFT may not use (12 atoms): 7 s on 4 vCPUs (AMD EPYC).", "r²SCAN single point, 2 runs (12 atoms): 84 s (45 k-points, spin-polarised) and 91 s (160 k-points, light settings) on 4 vCPUs (Intel Xeon).", "r²SCAN single point, 33 runs (spin-polarised): from 27 s (12 atoms, 160 k-points, light settings) to 10 min (24 atoms, 96 k-points, light settings) on 16 vCPUs, summing to 1.9 h.", "r²SCAN relaxation (12 atoms, 192 k-points, spin-polarised, 7 steps): 3.2 min on 16 vCPUs (Intel Xeon).", "r²SCAN single point with band energies (12 atoms, 8×8×8 k-mesh, bands at 306 k-points, spin-polarised): 4.3 min on 16 vCPUs (Intel Xeon).", "r²SCAN single point with density of states (12 atoms, 100 k-points, 800-point k-mesh for the density of states, spin-polarised): 93 s on 16 vCPUs (Intel Xeon).", "r²SCAN+SOC single point with density of states (12 atoms, 100 k-points, 800-point k-mesh for the density of states): 7.8 min on 16 vCPUs (Intel Xeon).", "Together these used 36 vCPU-hours."]}}